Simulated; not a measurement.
{"fragment": "CH3CH2CHC", "formula": "C4H6", "face": "Rh(111)", "about": "Part of a network of reactions for the thermal atomic layer deposition of Rh on itself. The slab was cut from the crystal at rev-vdW-DF2's lattice (a = 3.811 Å), and is 6.6 Å thick, with its lowest 50% of atoms held. In rev-vdW-DF2's tests of this slab with Cl, CO and an adatom, a finer k-mesh than the energies' moved an energy of adsorption by up to 0.01 eV (0.6%), a wider cell (where the site was the same) by 0.04 eV (2.1%), and more held layers by 0.06 eV (3.0%), where the percentages are of those energies' mean size. The clean slab has no moment in rev-vdW-DF2, but r²SCAN+rVV10 has a magnetic state that is 3 meV an atom lower, which isn't used.", "method": "Plane-wave PAW DFT. rev-vdW-DF2 made the structures and vibrations, from starts that learned potentials proposed, and r²SCAN+rVV10, optB88-vdW and RPBE are single points on those structures. optB88-vdW is close kin to rev-vdW-DF2, so their agreement shows little, and RPBE has no dispersion, so it binds large fragments too weakly. A star marks what is adsorbed. Each fragment is alone in its cell on a clean face, where a film that grows is crowded and rough. Energies are electronic, with no zero-point energy unless they say so. The slab is Rh64, with its lowest 32 atoms held, in a cell of 1.01 nm² by 25 Å, with a dipole correction. Its k-mesh is 2×2 shifted for structures and 3×3 shifted for energies, which are extrapolated from a Gaussian smearing of 0.2 eV. Each energy had a search for lower electronic states. rev-vdW-DF2's also tested for a magnet, and the other methods have spin only where it found one. Free molecules and solids were relaxed in rev-vdW-DF2 too, in cells and meshes of their own, and each method has one cutoff for them and the slab. Atoms count as bonded within 1.22 times the sum of their covalent radii plus 0.1 Å, and hollows of different stacking aren't told apart. Wavenumbers are with the slab held still, so by the reduced mass the stretch of a bond to one of its atoms is too low, by up to about half where that atom is much the lighter.", "search": "The learned potential PET-MAD relaxed 56 starts, which were made by docking it at random sites. It then tried 32 changes to the lowest. Another learned potential relaxed 96 more starts. DFT relaxed 5 of the proposed structures.", "known_errors": ["Against 9 binding energies of H, O and small molecules on Ru, Rh and Ir, derived from measurements, the mean absolute error was 0.33 eV (29% of the mean size) in rev-vdW-DF2, 0.49 (43%) in r²SCAN+rVV10, 0.33 (29%) in optB88-vdW and 0.29 (25%) in RPBE. In rev-vdW-DF2, all of them were too strong. RPBE's error is mostly that of NH₃ and two alkanes, which it binds too weakly or not at all. In rev-vdW-DF2, 7 differences between them of over 0.2 eV (0.61 on average) were 25% off, and 100% had the right sign. So rev-vdW-DF2 missed our pass mark (0.2 eV and 25%, with differences under 50% off and 85% right in sign). Trends between faces are barely tested. No measured case had a halogen, a precursor or a large ligand, or was on Mo or a compound.", "A random 75 early fragments were searched again, about three times as hard and from another seed. In rev-vdW-DF2 that found a state over 0.1 eV lower (3% of a mean formation energy) in 6 of them, by at most 0.8 eV. The larger ones among them had had about 50 to 65 starts on PET-MAD, where later ones have 112."], "formation_energy_eV": {"reaction": "4 CH4(g) → CH3CH2CHC* + 5 H2(g)", "rev-vdW-DF2": 2.49, "r²SCAN+rVV10": 2.71, "optB88-vdW": 2.52, "RPBE": 3.87, "range": "1.38 eV, 48% of their mean size (0.22 eV without RPBE)", "signs": "agree"}, "in_rev-vdW-DF2": {"bonded": "C to 3 Rh; C to 1 Rh", "bonds_to_the_slab_Å": {"C1–Rh(s)": [1.97, 1.98, 2.04], "C2–Rh(s)": [2.25]}, "own_bonds_Å": {"C1–C2": 1.41, "C2–C4": 1.51, "C4–C7": 1.53}, "bader_charge_e": -0.26, "bader_charges_e": {"C1": -0.34, "C2": -0.06, "C4": 0.06, "C7": 0.03}, "work_function_eV": {"clean": 5.43, "with_it": 4.84}, "d_band_centre_of_the_bonded_atoms_when_clean_eV": -1.77, "largest_move_of_a_slab_atom_Å": 0.11, "wavenumbers_cm-1": "58 76 118 197 226 254 366 424 478 596 743 806 867 1001 1035 1074 1195 1214 1273 1349 1364 1395 1419 1431 2852 2868 2905 2972 2987 3017", "poses_and_their_eV_above_it_on_the_structures_mesh": [["C to 3 Rh; C to 1 Rh", 0.0], ["C to 3 Rh; C to 1 Rh", 0.06], ["C to 3 Rh; C to 1 Rh", 0.12]], "structure_Å": "C1 0.00 0.00 1.26; C2 0.89 -0.50 2.24; H3 1.59 0.23 2.68; C4 0.65 -1.73 3.07; H5 0.13 -1.41 4.00; H6 -0.06 -2.40 2.54; C7 1.93 -2.47 3.43; H8 2.42 -2.86 2.52; H9 2.65 -1.81 3.94; H10 1.72 -3.33 4.09; Rh(s) -1.36 -0.80 0.09; Rh(s) 1.45 -0.81 0.08; Rh(s) 0.03 1.59 0.10"}, "run_times": ["a search for a fragment's poses with the learned potential PET-MAD (74 atoms): 199 s on 16 vCPUs (AMD EPYC).", "relaxations with a learned potential, and not DFT (74 atoms): 16 s on one shared H100.", "rev-vdW-DF2 relaxation of a slab, 6 runs (64 to 74 atoms): 27 to 127 s each on 16 vCPUs (AMD EPYC).", "rev-vdW-DF2 single point on a slab, with a search for lower electronic states, 3 runs (64 to 74 atoms): 18 to 274 s each on 16 vCPUs (AMD EPYC).", "r²SCAN+rVV10 single point on a slab, with a search for lower electronic states, 2 runs (64 to 74 atoms): 101 to 222 s each on 16 vCPUs (AMD EPYC).", "optB88-vdW single point on a slab, with a search for lower electronic states, 2 runs (64 to 74 atoms): 40 to 72 s each on 16 vCPUs (AMD EPYC).", "RPBE single point on a slab, with a search for lower electronic states, 2 runs (64 to 74 atoms): 29 to 46 s each on 16 vCPUs (AMD EPYC).", "rev-vdW-DF2 force constants of an adsorbate by finite differences in the DFT code, 2 runs (74 atoms): 377 to 383 s each on 16 vCPUs (AMD EPYC)."]}